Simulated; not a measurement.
{"formula": "CaNbO3", "space_group": "Pnma", "property": "vacancy", "of": {"defect": "Nb vacancy", "charge": 0}, "method": {"name": "r²SCAN supercell, relaxed in a fixed cell", "program": "dft", "known_error": "In 25 pure metals the vacancy's energy was 0.3 eV from the measured one on average and up to 1.1 eV off; no alloy or metallic compound was checked, and of magnetic compounds only two oxides, whose O vacancies were 0.3 and 0.9 eV too high."}, "values": {"formation_energy_with_its_atom_put_in_its_element_eV": null, "element_as": null, "change_of_net_moment_muB": null}, "structure": {"cell": {"a": 5.649, "b": 7.874, "c": 5.497}, "sites": [["Ca", "4c", 0.0514, 0.25, 0.4906], ["Nb", "4a", 0, 0, 0], ["O", "4c", 0.4748, 0.25, 0.5845], ["O", "8d", 0.2044, 0.5444, 0.7001]], "relaxed_in": "r²SCAN", "starting_structure": "a calculated one from the Materials Project"}, "ground_state": {"method": "r²SCAN", "program": "dft", "energy_above_hull_meV_per_atom": 62, "magnetic_order": "none"}, "notes_on_the_results": {"notes": ["Its energy isn't settled. It changes the moments of atoms over 5.4 Å away by up to 0.3 μB, so either its own holes or electrons have settled far from it, or the whole supercell has turned magnetic. In a supercell of 80 atoms that repeats every 11.0 Å, the calculation gave 0.20 eV for the vacancy, against bcc Nb (space group Im-3m). The cell's net moment changed by 3.01 μB. A lone vacancy's energy in this crystal may be very different, so nothing here counts as a value. A learned potential (PET-OMat) gave DFT its first guess."]}, "run_times": {"this_property": ["The learned potential PET-OMat, relaxations of a supercell with a vacancy (79 atoms, 1 defect position): 87 s on 16 vCPUs (Intel Xeon).", "r²SCAN relaxation in a fixed cell, 5 runs (16 k-points): from 53 s (79 atoms, 5 steps) to 3.0 min (79 atoms, spin-polarised, 6 steps) on 16 vCPUs (AMD EPYC), summing to 8.6 min.", "r²SCAN single point, 11 runs: from 25 s (20 atoms, 576 k-points) to 8.7 min (79 atoms, 144 k-points, spin-polarised) on 16 vCPUs (AMD EPYC), summing to 26 min.", "r²SCAN single point (20 atoms, 64 k-points): 14 s on 4 vCPUs (AMD EPYC).", "Together these used 9.8 vCPU-hours.", "Its runs, timed or not, include those on the perfect crystal, but not any shared ones behind its element's energy."]}}